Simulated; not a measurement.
{"formula": "Y2Co3Ni", "space_group": "R-3m", "property": "relaxed structure and formation energy", "method": {"name": "r²SCAN", "program": "dft", "known_error": "On magnetic metals in our tests, it missed measured formation enthalpies by 0.08 eV per atom and volumes by 2% on average. Its competing phases and elements may have used any of our builds. Put on one zero, their energies agreed within 0.13 meV per atom in nine of ten, but about one magnetic run in fifty ended in another state."}, "notes": ["A learned potential took the relaxation's first steps, and DFT finished it. No distortion of lower symmetry was looked for, except any that an order of spins or orbitals brings, so the crystal may be unstable against one.", "The hull is built from a list of measured and predicted phases of these elements, in the same method. Most of those were relaxed by a learned potential and then loosely by DFT, which in a few left the potential's cell as it was.", "In our tests the cohesive energies of 22 transition metals missed by 0.4 eV per atom on average, and a compound carries its elements' errors in proportion.", "The states at the Fermi level are averaged over about 0.1 eV.", "The formation energy is relative to hcp Y (ferromagnetic in r²SCAN, unlike the real metal; the moments lower that metal by about 40 meV per Y atom), ferromagnetic fcc Co (lower in r²SCAN than its usual form) and ferromagnetic fcc Ni.", "Our list of phases has no other structure of this formula, so none was compared.", "r²SCAN puts the magnetic metals Cr, Fe and Co too low in energy beside many of their compounds, so one that has been made can seem unstable, most of all where that element is among its competing phases. In our tests, the formation energies of CoSb, Co₂P, Zr₂Co, HfCo₂, FeGe, FeSi and Cr₃Si lay about 0.1 to 0.2 eV per atom above measured ones, but those of Pt's alloys with Cr or Fe (CrPt₃, FePt, FePt₃ and Fe₃Pt) lay about as far below.", "r²SCAN can give a metal moments that are too large, or that the real one lacks, and can choose the wrong order."], "values": {"formation_energy_eV_per_atom": -0.18, "energy_above_hull_meV_per_atom": 33, "cohesive_energy_eV_per_atom": 4.69, "band_gap_eV": 0.0, "states_at_fermi_level_per_eV_per_atom": 0.3, "unenhanced_sommerfeld_coefficient_mJ_per_K2_per_mol_of_atoms": 0.71, "density_g_per_cm3": 7.38, "volume_Å3_per_atom": 15.5, "magnetic_order": "ferromagnetic", "kind_of_order_is_decided_in_this_method": true, "net_moment_μB_per_formula_unit": 3.09, "dimensions_of_bonding": 3, "is_polar": false, "nearest_neighbours_Å": {"Co–Co": 2.47, "Co–Ni": 2.63, "Y–Ni": 2.92}, "neighbours": {"Y": "3 Ni at 2.92 Å, 9 Co (6 at 2.93 and 3 at 3.17 Å) and 4 Y (3 at 3.11 and 1 at 3.16 Å)", "Co": "4 Co at 2.47 Å, 2 Ni at 2.63 Å and 6 Y (4 at 2.93 and 2 at 3.17 Å) [icosahedron]", "Ni": "6 Co at 2.63 Å and 6 Y at 2.92 Å [icosahedron]"}, "lowest_mixture_of_other_formulas": [{"formula": "Y3Co8", "space_group": "Im-3m", "share_of_atoms": 0.688, "formation_energy_eV_per_atom": -0.14, "structure_is_by_analogy": true}, {"formula": "YNi", "space_group": "Pnma", "share_of_atoms": 0.255, "formation_energy_eV_per_atom": -0.374, "structure_is_from": "the Materials Project"}, {"formula": "Y15Ni32", "space_group": "F-43m", "share_of_atoms": 0.058, "formation_energy_eV_per_atom": -0.371, "structure_is_from": "the Materials Project"}], "energy_above_that_mixture_meV_per_atom": 33}, "structure": {"cell": {"a": 4.932, "c": 13.248}, "sites": [["Y", "6c", 0, 0, 0.3806], ["Co", "9d", 0.5, 0, 0.5], ["Ni", "3a", 0, 0, 0]], "relaxed_in": "r²SCAN", "before_relaxation": {"source": "a calculated one from the Alexandria database", "space_group": "R-3m", "cell": {"a": 5.009, "c": 12.839}, "sites": [["Y", "6c", 0, 0, 0.3778], ["Co", "9d", 0.5, 0, 0.5], ["Ni", "3a", 0, 0, 0]]}}, "notes_on_the_results": {"notes": ["The relaxed crystal is itself among the listed phases, one built by analogy with a form of Tb₂Co₃Ni."]}, "run_times": {"relaxation_and_ground_state": ["The learned potential PET-OMat, first guess at the structure, which DFT may not use (6 atoms): 14 s on 4 vCPUs (Intel Xeon).", "r²SCAN single point, 7 runs: from 6 s (6 atoms, 448 k-points, light settings) to 29 s (6 atoms, 448 k-points, spin-polarised, light settings) on 4 vCPUs, summing to 1.7 min.", "r²SCAN single point, 8 runs (spin-polarised): from 10 s (12 atoms, 512 k-points) to 31 s (24 atoms, 128 k-points, light settings) on 16 vCPUs (AMD EPYC), summing to 2.4 min.", "r²SCAN relaxation, 4 runs (spin-polarised): from 12 s (6 atoms, 432 k-points, 2 steps) to 17 s (12 atoms, 256 k-points, 5 steps) on 16 vCPUs (AMD EPYC), summing to 58 s.", "r²SCAN single point with band energies (6 atoms, 1,024 k-points, bands at 247 k-points, spin-polarised): 13 s on 16 vCPUs (AMD EPYC).", "Together these used 65 vCPU-minutes."]}}